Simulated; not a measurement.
{"formula": "NiAsF", "space_group": "P2/m", "property": "magnetocrystalline anisotropy and orbital moments", "method": {"name": "r²SCAN with spin–orbit coupling, by second variation with a local stand-in for r²SCAN's exchange–correlation kernel in the spins' response", "program": "dft", "known_error": "On 20 ferromagnetic metals in our tests, given their measured structures and orders, it had the measured easy direction for 15 and the anisotropy constant within a factor of two for 10, but another order can reverse its sign."}, "notes": ["The finest k-mesh has 2,160 points, with 102 empty bands and a smearing of 0.1 eV.", "The remaining notes are on the crystal's structure and ground state.", "Without a U, r²SCAN can turn an insulating oxide or halide with moments into a metal.", "r²SCAN can give a metal moments that are too large, or that the real one lacks, and can choose the wrong order."], "values": {"anisotropy_constant_MJ_per_m3": null}, "structure": {"cell": {"a": 5.098, "b": 2.916, "c": 5.921, "beta": 103.4}, "sites": [["Ni", "1a", 0, 0, 0], ["Ni", "1h", 0.5, 0.5, 0.5], ["As", "2m", 0.2024, 0, 0.6526], ["F", "2n", 0.2468, 0.5, 0.1597]], "relaxed_in": "r²SCAN", "starting_structure": "a calculated one from the Open Quantum Materials Database"}, "ground_state": {"method": "r²SCAN", "program": "dft", "energy_above_hull_meV_per_atom": 214, "magnetic_order": "antiferromagnetic"}, "notes_on_the_results": {"notes": ["None of the figures below is given as a value, since it is an oxide or a halide that comes out as a metal, which is often false and then spoils the anisotropy.", "Spin–orbit coupling is added to the collinear state by second variation. In r²SCAN the spin moments within atomic spheres are Ni1 ±1.52, Ni2 ±0.96, As ±0.03, F ±0.04 μB.", "The easiest direction comes out as [1 0 0.95]. Spins along b cost 0.258 meV per magnetic atom more, and along [4 0 −3], the hardest, 0.319. The barrier between the first two is K = 0.97 MJ/m³, to within about 0.01 from the k-points and their smearing.", "Orbital moments within atomic spheres, in second variation, with the spins along [1 0 0.95] and then along b, and positive where parallel to the atom's spin: Ni1 0.074 and 0.074; Ni2 0.030 and 0.068; As −0.003 and −0.001 μB.", "In the calculated order, spins are parallel out to 2.92 Å, and opposed in all of the Ni1–Ni2 pairs at 3.73 Å and in none at 4.57 Å. An element's sites are numbered as they come in the structure. The real crystal's pattern can be another."]}, "run_times": {"this_property": ["r²SCAN single point with force-theorem magnetic anisotropy, 2 runs (12 atoms, 270 k-points, spin-polarised): 88 s and 5.1 min (2,160-point k-mesh for the non-self-consistent bands) on 16 vCPUs (Intel Xeon).", "pymatgen, Ewald sums of magnetic dipoles: 1 s on 4 vCPUs (Intel Xeon).", "Together these used 1.8 vCPU-hours."]}}